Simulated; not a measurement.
{"formula": "Ni2MnGa", "space_group": "Fm-3m", "property": "relaxed structure and ground state", "method": {"name": "optB86b-vdW", "program": "VASP 6.6.1", "in_general": "The crystal is relaxed with density functional theory in VASP, a plane-wave PAW code, using optB86b-vdW, a nonlocal van der Waals functional, with spin. DFT starts from a learned potential's guess (PET-MAD or PET-OMat) where that lies near the starting structure, and from the starting structure too where the guess goes far. A few collinear magnetic orders are tried wherever a moment survives, and the relaxation keeps the starting symmetry unless such an order lowers it. All this is at 0 K, for perfectly ordered crystals, without zero-point energy, spin–orbit coupling or a Hubbard U. VASP gives the energies, forces and stresses, and our own optimiser moves the atoms and the cell, with the stress corrected for the finite cutoff.", "caveats": ["This functional's exchange is a GGA's, which makes a magnetic insulator's gap far too narrow, or closes it. In our test rev-vdW-DF2 gave NiCl₂ 1.0 eV, where HSE06 gave 4.2."]}, "notes": ["This functional's exchange is a GGA's, which makes a magnetic insulator's gap far too narrow, or closes it. In our test rev-vdW-DF2 gave NiCl₂ 1.0 eV, where HSE06 gave 4.2."], "values": {"volume_Å3_per_atom": 11.94, "density_g_per_cm3": 8.42, "formation_energy_eV_per_atom": -0.275, "band_gap_eV": 0.0, "magnetic_order": "ferromagnetic", "net_spin_moment_μB_per_formula_unit": 4.06, "largest_atomic_spin_moment_μB": 3.27}, "structure": {"cell": {"a": 5.759}, "sites": [["Ni", "8c", 0.25, 0.25, 0.25], ["Mn", "4a", 0, 0, 0], ["Ga", "4b", 0.5, 0.5, 0.5]], "relaxed_in": "optB86b-vdW", "starting_structure": "a calculated one from the Materials Project", "before_relaxation": {"space_group": "Fm-3m", "cell": {"a": 5.768}, "sites": [["Ni", "8c", 0.25, 0.25, 0.25], ["Mn", "4a", 0, 0, 0], ["Ga", "4b", 0.5, 0.5, 0.5]]}}, "notes_on_the_results": {"notes": ["Relaxed Ni₂MnGa: space group Fm-3m, 4 atoms in the primitive cell, 11.94 Å³ per atom, 8.42 g/cm³", "Neighbours: Ni has 4 Ga at 2.49 Å, 4 Mn at 2.49 Å and 6 Ni at 2.88 Å. Mn has 8 Ni at 2.49 Å and 6 Ga at 2.88 Å. Ga has 8 Ni at 2.49 Å and 6 Mn at 2.88 Å.", "Formation energy: −0.275 eV per atom, from ferromagnetic fcc Ni (space group Fm-3m), antiferromagnetic γ-Mn (space group I4/mmm, not its usual form) and α-Ga (space group Cmce).", "Magnetism: ferromagnetic, with a net moment of 4.06 μB per formula unit (μ₀M = 0.991 T). The moments within atomic spheres, whose radii are about 0.4 of each atom's shortest bond and so grow with it, are Ni 0.37, Mn 3.27, Ga −0.03 μB.", "This is the lowest state found from six collinear starts. On the structure relaxed from parallel spins, rougher runs with fewer k-points give the states these energies in meV per Mn, by the share of Mn–Mn pairs that are opposed: parallel, 0; 1/4 at 4.07 Å and half at 5.75 Å, +43; 2/3 at 4.07 Å and 1/3 at 5.75 Å, +55; half at 4.07 Å and all at 5.75 Å, +61. With each relaxed and with the full k-points, the best other state of short period lies 65 meV per Mn higher. An order that turns over less often, as with two layers up and two down, or unevenly, as with one spin in four, lies closer to parallel spins, at +43 meV per Mn in the rougher runs, but isn't counted as the best other state. At least one more order whose period is longer than the shortest in its direction lies closer too, and isn't counted either. The list leaves out further states, from +81 up.", "Band gap (optB86b-vdW): none, so it is a metal. The density of states at the Fermi level, averaged over about 0.1 eV, is 0.64 per eV per atom. Its spin polarisation is 29%, in favour of the minority spin."]}, "run_times": {"this_calculation": ["VASP, optB86b-vdW single point, 6 runs (spin-polarised): from 25 s (4 atoms, 5×5×5 k-mesh, light settings) to 4.0 min (8 atoms, 500 k-points) on 16 vCPUs, summing to 8.2 min.", "VASP, optB86b-vdW single point, 2 runs (16 atoms, 128 k-points, spin-polarised, light settings): 2.2 to 3.4 min each on 32 vCPUs (Intel Xeon).", "The learned potential PET-OMat, finite-difference Hessian to precondition DFT's relaxation, 3 runs: from 11 s (4 atoms) to 11 s (8 atoms) on 4 vCPUs (AMD EPYC), summing to 33 s.", "VASP, optB86b-vdW relaxation, 3 runs (spin-polarised, 3 steps): from 78 s (4 atoms, 432 k-points) to 10 min (8 atoms, 500 k-points) on 16 vCPUs, summing to 15 min.", "VASP, optB86b-vdW single point with band energies (4 atoms, 13×13×13 k-mesh, bands at 96 k-points, spin-polarised): 76 s on 16 vCPUs (AMD EPYC).", "Together these used 9.6 vCPU-hours."]}}